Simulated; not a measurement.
{"property": "hyperfine couplings of a paramagnetic defect, as ESR and ENDOR would see them", "host": "θ-Al₂O₃", "formula": "Al2O3", "defect": "Hf on a site of Al next to N on a site of O", "symbol": "Hf_Al–N_O", "charge": -1, "spin_S": "1/2", "lies_on": "site 2 of Al's 2 kinds (6 O at a mean 1.93 Å in the crystal) and site 2 of O's 3 kinds (4 Al at a mean 1.93 Å in the crystal)", "method": "Every coupling is calculated by DFT, and not measured, in the plane-wave PAW program VASP 6.6.1 (a patched build), with the tensors as in Szász, Hornos, Marsman and Gali (Phys. Rev. B 88, 075202). Each is under its method's name: the screened hybrid HSE06; DD-PBE0, an unscreened hybrid with a share of 1/ε∞ = 0.332 of exact exchange (with ε∞ from r²SCAN in our DFT code); the meta-GGA r²SCAN; or the GGA PBEsol. With less exact exchange a trapped carrier tends to spread further. The cell has 190 sites, on r²SCAN's lattice from our DFT code, with the Γ point alone, a cutoff of 400 eV and the PAW files Al_GW, Hf_sv, N and O. The starting structure and the spin came from an earlier search over sites, shapes and spins, in r²SCAN and HSE06 in our DFT code. HSE06 relaxed it at that spin, aiming at forces under 0.05 eV/Å. Each method was then made self-consistent at that one structure and spin, from HSE06's orbitals. The contact term includes VASP's perturbative term for the core's polarisation at N and O, which VASP finds with a GGA's potential in every method. It leaves out the frozen core's polarisation at Al and Hf. No quadrupole coupling is given for Hf, as the field gradient there depends too much on the PAW file or on spin–orbit coupling. The calculation is scalar-relativistic, with no spin–orbit coupling, and so has no g shift and no orbital term. It has no vibrations either. Nuclear spins, moments and abundances are from EasySpin's table, after Stone (IAEA INDC(NDS)-0658 and 0650).", "lab_check": "Couplings of a host's own d metal, or of a guest like it, with spin in its d shell are hardly checked, and may be as poor as those of other transition metals. For transition-metal guests' own nuclei, the method missed its check against 28 measured couplings: HSE06's median error in a coupling's size was 39%, with 8 within 30%. DD-PBE0's was 39%, r²SCAN's 51% and PBEsol's 48%. Even the 16 d³ and d⁵ ions of V to Fe, which have little orbital moment, were all too small in size in HSE06, by 30 to 57%. The 5 d⁷ and d⁸ ions of Co, Ni and Cu, whose orbital term is left out, were all too large, by 15 to 216%. For nuclei other than transition-metal guests' own, the method passed its check against 73 measured couplings of 45 centres: HSE06's median error in a coupling's size was 7%, with 65 within 30%. DD-PBE0's was 7%, r²SCAN's 10% and PBEsol's 19%. HSE06's median error in 16 measured quadrupole couplings' sizes was 8%, and 58 of 71 centres had the point group of their source's model. Signs weren't checked, and many of the measured values were read from abstracts or from others' tables. Another 8 measured centres have no finished calculation.", "known_error": "In tests in HSE06 on a few centres, the largest coupling of the atom with the most spin changed by up to 7% in a cell twice as large (5 centres, in SiC, AlN, Si₃N₄ and HfO₂), by up to 3% with a higher cutoff and finer grids (9 centres), and by under 1% when relaxed further (10). In the first two of those tests, weaker couplings changed by up to 11% and 6%. All of those were at the Γ point. For five more centres in smaller cells of InGaZnO₄, In₂O₃ and ZnO, three of them at a mean-value point, the higher cutoff and finer grids changed none by over 4%. In narrower gaps the spin reaches further, and the errors are larger: for Se⁺ in Si, in PBEsol, 512 sites on a mesh changed the nearest Si's coupling by about 20%, and a weaker one by over a factor of two. Each PAW file was tested on a few small radicals or free ions, against all-electron X2C in PySCF in the same functional, with the coupling's operator by our own code. Each isotope below has VASP's error in a for the worst test with s-like spin, and for the worst with pure p or d spin, whose a comes from polarisation alone, where there was such a test. Those errors are percentages of the all-electron HSE06 value, and a positive one lies on the side away from zero. With p or d spin, much of r²SCAN's and PBEsol's difference from HSE06 in a is this error in the core's treatment, so b and the atoms' spins compare the functionals more fairly. The field gradients weren't tested in that way. Quadrupole couplings of B, Zn, Ga, Ge and In may be somewhat off. Searching 61 defects again, with three times the random moves, found a lower state at 7 of their 183 stable charges (4%).", "definitions": "Couplings are for H = S·A·I, with the state's whole spin S, and include the sign of the isotope's magnetic moment. The isotropic part a is the contact term. The axial part b is half of the dipolar principal value of largest size, so an axial tensor has a + 2b along its axis and a − b across it. At g = 2, 28.0 MHz splits a line by 1 mT. Vzz is the electric field gradient's principal value of largest size, and η is |Vxx − Vyy|/|Vzz|. In the methods other than HSE06, b and Vzz are from the principal values whose axes lie nearest to HSE06's. An atom's spin is the net spin, in electrons, of all the space that is nearer to it than to any other atom, so a vacancy's is shared among its neighbours. The parts by angular momentum are those within its PAW sphere, which misses much of a diffuse orbital and can take in some of a neighbour's. Places are in Å from the defect's middle. They and the axes are in the Cartesian frame of the primitive cell below. A small v is a vacancy.", "notes": ["Spin lies in the d shell of Hf. Except in high-spin d⁵ and octahedral d³, the missing orbital term can change its couplings by up to a factor of three, or even their sign.", "The quadrupole coupling of Al may be somewhat too small, through its PAW file."], "structure_in_HSE06": {"in_words": "One Hf lies on a 6-fold site of Al, with 1 N at 2.02 Å and 5 O at 2.04 to 2.29 Å. One N lies on a 4-fold site of O, with 3 Al at 1.80 to 1.95 Å and 1 Hf at 2.02 Å. Those two atoms are 2.02 Å apart.", "atoms_as_element_x_y_z_spin": ["Hf 0.90 0.00 0.45 0.37", "N -0.90 0.00 -0.45 0.00", "Al -2.19 0.00 0.81 0.00", "Al -0.66 -1.43 -1.76 0.00", "Al -0.66 1.43 -1.76 0.00", "O 0.71 1.80 1.41 0.08", "O 0.71 -1.79 1.41 0.08", "O 3.01 0.00 0.59 0.00", "O 1.21 1.59 -1.16 0.01", "O 1.21 -1.59 -1.16 0.01", "O -0.29 0.00 -2.95 0.00"]}, "spin_on_all_atoms_by_element": {"HSE06": {"Al": 0.28, "Hf": 0.37, "N": 0.0, "O": 0.36}, "DD-PBE0": {"Al": 0.27, "Hf": 0.37, "N": 0.0, "O": 0.35}, "r²SCAN": {"Al": 0.28, "Hf": 0.36, "N": 0.0, "O": 0.37}, "PBEsol": {"Al": 0.29, "Hf": 0.32, "N": 0.0, "O": 0.39}}, "isotopes": {"¹⁷⁷Hf": {"I": "7/2", "γ/2π_MHz/T": 1.728, "Q_barn": 3.37, "natural_abundance_percent": 18.6, "tests_on_radicals": {"with pure d spin": "none", "with s-like spin": {"all_electron_a_in_HSE06_MHz": 511, "VASP's_error_percent": {"HSE06": 10, "r²SCAN": 10, "PBEsol": 12}}, "VASP's_error_in_b_in_HSE06_percent": -7}}, "¹⁴N": {"I": "1", "γ/2π_MHz/T": 3.078, "Q_barn": 0.02044, "natural_abundance_percent": 99.632, "tests_on_radicals": {"with s-like spin": {"all_electron_a_in_HSE06_MHz": 127, "VASP's_error_percent": {"HSE06": 2, "r²SCAN": 13, "PBEsol": 5}}, "with pure p spin": {"all_electron_a_in_HSE06_MHz": 26.2, "VASP's_error_percent": {"HSE06": 6, "r²SCAN": 67, "PBEsol": 22}}, "VASP's_error_in_b_in_HSE06_percent": 3}}, "¹⁷O": {"I": "5/2", "γ/2π_MHz/T": -5.774, "Q_barn": -0.0256, "natural_abundance_percent": 0.038, "tests_on_radicals": {"with s-like spin": {"all_electron_a_in_HSE06_MHz": -275, "VASP's_error_percent": {"HSE06": 3, "r²SCAN": 15, "PBEsol": 6}}, "with pure p spin": {"all_electron_a_in_HSE06_MHz": -58.8, "VASP's_error_percent": {"HSE06": 5, "r²SCAN": 69, "PBEsol": 19}}, "VASP's_error_in_b_in_HSE06_percent": 2}}, "²⁷Al": {"I": "5/2", "γ/2π_MHz/T": 11.103, "Q_barn": 0.1466, "natural_abundance_percent": 100.0, "tests_on_radicals": {"with s-like spin": {"all_electron_a_in_HSE06_MHz": 640, "VASP's_error_percent": {"HSE06": -1, "r²SCAN": -5, "PBEsol": 0}}, "with pure p spin": {"all_electron_a_in_HSE06_MHz": -118, "VASP's_error_percent": {"HSE06": 4, "r²SCAN": 11, "PBEsol": -4}}, "VASP's_error_in_b_in_HSE06_percent": 0}}}, "about_the_shells": "No symmetry was imposed on the runs. The approximate point group has those of the crystal's operations that keep the nearby atoms within 0.07 Å (0.2 Å in a flexible network, if its bonds match), and the main spins and their couplings within 15%, in HSE06 or on a mesh if one was run. Spins and tensors are averaged over it, since the supercell and its k-point often have less symmetry than the defect. Where they split like nuclei by more than that, the group found is too low. A shell is the nuclei of one element that lie about as far from the defect's middle and whose principal values match within about 5% of the largest, by symmetry or by chance. Its values are their mean, and its place, neighbours and axis are those of one of them. Only the defect's own atoms, those with the most spin and the most strongly coupled are given, and none that lies nearly as close to the defect's image in the next cell. The values are for one frozen structure, whose spin can be gathered on fewer atoms than ESR finds. A real centre that hops or tunnels between like distortions shows their average, and one on another of the host's sites may differ.", "approximate_point_group": "Cs", "shells": [{"nucleus": "¹⁷⁷Hf", "count": 1, "role": "the defect's own and the one with the most spin in HSE06", "place_Å": "0.90 0.00 0.45", "neighbours": "1 N at 2.02 Å and 5 O at 2.04 to 2.29 Å", "spin_on_each_atom": {"HSE06": 0.367, "DD-PBE0": 0.374, "r²SCAN": 0.36, "PBEsol": 0.32}, "spin_in_its_sphere_in_HSE06": {"s": 0.007, "p": 0.006, "d": 0.271}, "isotropic_a_MHz": {"HSE06": 204, "DD-PBE0": 204, "r²SCAN": 200, "PBEsol": 206}, "axial_b_MHz": {"HSE06": 9.67, "DD-PBE0": 9.65, "r²SCAN": 7.96, "PBEsol": 9.86}, "principal_values_in_HSE06_MHz": [223, 204, 185]}, {"nucleus": "¹⁴N", "count": 1, "role": "the defect's own", "place_Å": "-0.90 0.00 -0.45", "from_the_nearest_atom_with_the_most_spin_Å": 2.02, "neighbours": "3 Al at 1.80 to 1.95 Å and 1 Hf at 2.02 Å", "spin_on_each_atom": {"HSE06": 0.0, "DD-PBE0": 0.0, "r²SCAN": 0.0, "PBEsol": 0.001}, "spin_in_its_sphere_in_HSE06": {"p": -0.004}, "isotropic_a_MHz": {"HSE06": 0.71, "DD-PBE0": 0.53, "r²SCAN": 0.67, "PBEsol": 1.89}, "core's_part_of_a_in_HSE06_MHz": 0.33, "axial_b_MHz": {"HSE06": 0.27, "DD-PBE0": 0.27, "r²SCAN": 0.24, "PBEsol": 0.25}, "principal_values_in_HSE06_MHz": [1.25, 0.6, 0.28], "axis_of_b_in_HSE06": "0.76 0.00 0.65", "quadrupole_coupling_eQVzz/h_MHz": {"HSE06": -1.43, "DD-PBE0": -1.43, "r²SCAN": -1.4, "PBEsol": -1.39}, "η_in_HSE06": 0.06}, {"nucleus": "¹⁷O", "count": 1, "place_Å": "2.15 0.00 3.40", "from_the_nearest_atom_with_the_most_spin_Å": 3.2, "neighbours": "3 Al at 1.78 to 1.83 Å", "spin_on_each_atom": {"HSE06": 0.081, "DD-PBE0": 0.082, "r²SCAN": 0.083, "PBEsol": 0.077}, "spin_in_its_sphere_in_HSE06": {"s": 0.011, "p": 0.042}, "isotropic_a_MHz": {"HSE06": -107, "DD-PBE0": -106, "r²SCAN": -111, "PBEsol": -109}, "core's_part_of_a_in_HSE06_MHz": 5.82, "axial_b_MHz": {"HSE06": -9.71, "DD-PBE0": -9.9, "r²SCAN": -10.1, "PBEsol": -8.78}, "principal_values_in_HSE06_MHz": [-126, -97.6, -96.6], "axis_of_b_in_HSE06": "0.70 0.00 0.72", "quadrupole_coupling_eQVzz/h_MHz": {"HSE06": 3.37, "DD-PBE0": 3.39, "r²SCAN": 3.22, "PBEsol": 3.13}, "η_in_HSE06": 0.19}, {"nucleus": "²⁷Al", "count": 2, "place_Å": "1.07 -3.04 0.16", "from_the_nearest_atom_with_the_most_spin_Å": 3.06, "neighbours": "6 O at 1.80 to 1.97 Å", "spin_on_each_atom": {"HSE06": 0.01, "DD-PBE0": 0.009, "r²SCAN": 0.01, "PBEsol": 0.011}, "spin_in_its_sphere_in_HSE06": {"s": 0.006, "p": 0.003, "d": 0.002}, "isotropic_a_MHz": {"HSE06": 61.8, "DD-PBE0": 58.0, "r²SCAN": 63.9, "PBEsol": 77.3}, "axial_b_MHz": {"HSE06": 1.74, "DD-PBE0": 1.76, "r²SCAN": 1.75, "PBEsol": 1.55}, "principal_values_in_HSE06_MHz": [65.3, 60.2, 59.9], "axis_of_b_in_HSE06": "-0.18 0.81 0.56", "quadrupole_coupling_eQVzz/h_MHz": {"HSE06": -4.84, "DD-PBE0": -4.92, "r²SCAN": -4.64, "PBEsol": -4.48}, "η_in_HSE06": 0.76}, {"nucleus": "¹⁷O", "count": 2, "place_Å": "0.71 -1.79 1.41", "from_the_nearest_atom_with_the_most_spin_Å": 2.04, "neighbours": "2 Al at 1.75 to 1.80 Å and 1 Hf at 2.04 Å", "spin_on_each_atom": {"HSE06": 0.077, "DD-PBE0": 0.078, "r²SCAN": 0.077, "PBEsol": 0.071}, "spin_in_its_sphere_in_HSE06": {"s": 0.004, "p": 0.029}, "isotropic_a_MHz": {"HSE06": -35.3, "DD-PBE0": -35.5, "r²SCAN": -41.9, "PBEsol": -36.0}, "core's_part_of_a_in_HSE06_MHz": 4.8, "axial_b_MHz": {"HSE06": -8.14, "DD-PBE0": -8.28, "r²SCAN": -8.3, "PBEsol": -7.32}, "principal_values_in_HSE06_MHz": [-51.6, -27.4, -26.9], "axis_of_b_in_HSE06": "-0.16 0.59 0.79", "quadrupole_coupling_eQVzz/h_MHz": {"HSE06": -1.6, "DD-PBE0": -1.59, "r²SCAN": -1.5, "PBEsol": -1.55}, "η_in_HSE06": 0.64}, {"nucleus": "²⁷Al", "count": 2, "place_Å": "1.13 -1.41 3.07", "from_the_nearest_atom_with_the_most_spin_Å": 2.98, "neighbours": "4 O at 1.75 to 1.80 Å", "spin_on_each_atom": {"HSE06": 0.117, "DD-PBE0": 0.117, "r²SCAN": 0.115, "PBEsol": 0.111}, "spin_in_its_sphere_in_HSE06": {"s": 0.004, "p": 0.014, "d": 0.013}, "isotropic_a_MHz": {"HSE06": 33.2, "DD-PBE0": 29.4, "r²SCAN": 35.8, "PBEsol": 50.6}, "axial_b_MHz": {"HSE06": 7.81, "DD-PBE0": 7.77, "r²SCAN": 7.75, "PBEsol": 7.35}, "principal_values_in_HSE06_MHz": [48.8, 25.9, 24.9], "axis_of_b_in_HSE06": "-0.37 0.88 -0.29", "quadrupole_coupling_eQVzz/h_MHz": {"HSE06": -5.55, "DD-PBE0": -5.6, "r²SCAN": -5.27, "PBEsol": -5.42}, "η_in_HSE06": 0.84}, {"nucleus": "²⁷Al", "count": 1, "place_Å": "3.96 0.00 3.68", "from_the_nearest_atom_with_the_most_spin_Å": 4.44, "neighbours": "6 O at 1.83 to 2.02 Å", "spin_on_each_atom": {"HSE06": 0.008, "DD-PBE0": 0.008, "r²SCAN": 0.009, "PBEsol": 0.01}, "spin_in_its_sphere_in_HSE06": {"s": 0.004, "p": 0.003, "d": 0.001}, "isotropic_a_MHz": {"HSE06": 39.0, "DD-PBE0": 35.5, "r²SCAN": 42.0, "PBEsol": 53.3}, "axial_b_MHz": {"HSE06": 1.68, "DD-PBE0": 1.67, "r²SCAN": 1.72, "PBEsol": 1.6}, "principal_values_in_HSE06_MHz": [42.3, 37.4, 37.2], "axis_of_b_in_HSE06": "1.00 0.00 -0.05", "quadrupole_coupling_eQVzz/h_MHz": {"HSE06": -5.12, "DD-PBE0": -5.16, "r²SCAN": -4.94, "PBEsol": -4.88}, "η_in_HSE06": 0.89}, {"nucleus": "¹⁷O", "count": 1, "place_Å": "-1.78 0.00 2.53", "from_the_nearest_atom_with_the_most_spin_Å": 3.4, "neighbours": "3 Al at 1.77 to 1.86 Å", "spin_on_each_atom": {"HSE06": 0.05, "DD-PBE0": 0.05, "r²SCAN": 0.049, "PBEsol": 0.05}, "spin_in_its_sphere_in_HSE06": {"s": 0.004, "p": 0.015}, "isotropic_a_MHz": {"HSE06": -35.3, "DD-PBE0": -34.6, "r²SCAN": -37.3, "PBEsol": -41.0}, "core's_part_of_a_in_HSE06_MHz": 2.07, "axial_b_MHz": {"HSE06": -3.44, "DD-PBE0": -3.51, "r²SCAN": -3.81, "PBEsol": -3.25}, "principal_values_in_HSE06_MHz": [-42.2, -31.9, -31.8], "axis_of_b_in_HSE06": "0.96 0.00 -0.28", "quadrupole_coupling_eQVzz/h_MHz": {"HSE06": 3.04, "DD-PBE0": 3.06, "r²SCAN": 2.87, "PBEsol": 2.74}, "η_in_HSE06": 0.09}], "agreement_between_methods": {"about": "Each is against HSE06. The overlap is 1 − Σ|s − s′|/Σ(|s| + |s′|) over all atoms, and is 1 where their spins are the same. The counts and the mean are over the shells above that have a principal value of 5 MHz or more in HSE06, and the mean is of the changes' sizes, in the principal value whose axis lies nearest to that of HSE06's largest.", "DD-PBE0": {"overlap_of_the_atoms'_spins": 0.99, "shells_with_the_same_sign_of_a": "7 of 7", "same_strongest_shell": true, "mean_change_in_the_largest_principal_value_percent": 3}, "r²SCAN": {"overlap_of_the_atoms'_spins": 0.99, "shells_with_the_same_sign_of_a": "7 of 7", "same_strongest_shell": true, "mean_change_in_the_largest_principal_value_percent": 6}, "PBEsol": {"overlap_of_the_atoms'_spins": 0.92, "shells_with_the_same_sign_of_a": "7 of 7", "same_strongest_shell": true, "mean_change_in_the_largest_principal_value_percent": 15}}, "host_crystal": {"space_group": "C2/m", "primitive_cell_Å": ["0.0000 2.9100 0.0000", "-1.3533 0.0000 5.4554", "5.9045 -1.4550 -0.0128"], "supercell_matrix": [[4, -1, 0], [1, -1, -2], [3, 2, 1]], "nearest_image_Å": 12.9}, "run_times": ["a rough start in PBEsol or PBEsol+U, an HSE06 relaxation, and the couplings in HSE06 and then in the three other methods, in VASP (190 atoms): 5,198 s on 16 vCPUs (Intel Xeon)."]}